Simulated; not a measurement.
{"formula": "CrN", "space_group": "Fm-3m", "property": "a magnetic insulator's quasiparticle gap, and each spin's band edges", "method": {"name": "spin-polarised G₀W₀, starting from the crystal as relaxed in r²SCAN", "program": "VASP 6.6.1; our DFT code", "settings": {"start": "HSE06"}, "as_run": ["G₀W₀ from HSE06, by VASP, on its structure and magnetic order from r²SCAN, with the screening's full dependence on frequency and without spin–orbit coupling or phonons.", "The shifts are those of like states in PBEsol+U, at the edges' k-points and others near them in energy. They are found in a fixed potential, so any reordering of the d orbitals is left out."], "by_quantity": ["band gap, least direct gap: G₀W₀ from HSE06", "band gap: G₀W₀ from HSE06 with spin–orbit coupling"], "spin_orbit_shift_from": {"band gap": "PBEsol+U"}, "in_general": "One step of many-body perturbation theory corrects each spin's band edges, in the ground state's magnetic order. Multiplets and phonons are left out, as is spin–orbit coupling unless named. Against 15 magnets' measured, mostly optical gaps, G₀W₀ from r²SCAN missed by 0.35 eV on average. From HSE06 it was near for Mn²⁺, and otherwise 0.8–1.8 eV too wide. In one more, nearly gapless in r²SCAN, both were far too narrow. VASP calculates every self-energy. Our own scripts extrapolate its results in mesh and basis, carry the basis's effect from state to state by a fit, interpolate between k-points, and add spin–orbit shifts from r²SCAN+U, or else PBEsol+U.", "caveats": ["In tests on several magnets, a second GW code with other pseudopotentials gave gaps up to 0.6 eV wider or narrower, which the stated numerical error doesn't cover."]}, "caution": "Some of these results are doubtful; see the notes after them.", "structure": {"cell": {"a": 4.142}, "sites": [["Cr", "4a", 0, 0, 0], ["N", "4b", 0.5, 0.5, 0.5]], "relaxed_in": "r²SCAN", "starting_structure": "a measured one from the Crystallography Open Database"}, "values": {"band_gap_by_G₀W₀_from_HSE06_in_eV": 1.51, "least_direct_gap_within_one_spin_by_G₀W₀_from_HSE06_in_eV": 2.01, "splitting_of_the_conduction_edge_between_the_spins_by_G₀W₀_from_HSE06_in_eV": 0, "splitting_of_the_valence_edge_between_the_spins_by_G₀W₀_from_HSE06_in_eV": 0, "edges_in_opposite_spins_by_G₀W₀_from_HSE06": false, "band_gap_of_the_HSE06_run_from_which_G₀W₀_starts_in_eV": 1.53, "margin_from_the_conduction_edge_up_to_the_lowest_empty_d_level_by_G₀W₀_from_HSE06_in_eV": 0, "band_gap_by_G₀W₀_from_HSE06_with_spin–orbit_coupling_in_eV": 1.51, "splitting_of_the_conduction_edge_between_the_spins_by_G₀W₀_from_HSE06_with_spin–orbit_coupling_in_eV": 0, "margin_from_the_conduction_edge_up_to_the_lowest_empty_d_level_by_G₀W₀_from_HSE06_with_spin–orbit_coupling_in_eV": 0}, "notes_on_the_results": {"notes": ["G₀W₀ from HSE06, by VASP, on its structure and magnetic order from r²SCAN, with the screening's full dependence on frequency and without spin–orbit coupling or phonons.", "Band gap by G₀W₀: 1.51 eV, indirect. The least direct gap is 2.01 eV. That is in the zone of the magnetic cell, which is 4 times as large as the crystal's primitive cell and folds its bands.", "By their charge within the atoms' spheres, at the nearest k-points that were calculated, the states at the top are 53% Cr d and 30% N p, and those at the bottom 84% Cr d. In these runs HSE06's own gap is 1.53 eV, and these two states lie 1.78 eV apart in it. The electrons' permittivity ε∞, in the RPA on HSE06's orbitals, is 14.3 on the finest mesh. The quasiparticles' weights Z are 0.75 at the top and 0.75 at the bottom.", "Convergence: meshes of 16 and 24 k-points, with the screening and the empty bands cut off at 100 eV, put the two edge states 1.66 eV apart. Extrapolating the mesh changes that by +0.03 eV, and extrapolating the basis by −0.18 eV. These steps are numerical, and only their sum is G₀W₀'s gap. The basis's effect was found by G₀W₀ from r²SCAN+U on a coarse mesh, with cutoffs of up to 400 eV, and carried to these states by a fit on their orbitals. The gap's numerical error is about ±0.16 eV, mostly from the basis.", "With spin–orbit coupling and the spins along c, the gap is 1.51 eV. The shifts are those of like states in PBEsol+U, at the edges' k-points and others near them in energy. They are found in a fixed potential, so any reordering of the d orbitals is left out. Self-consistent r²SCAN+U was tried first, but didn't finish, or didn't reach this state or find its like levels."], "on_the_method": {"caveats": ["Its least direct gap is in the zone of its magnetic cell, which is larger than the crystal's primitive cell and folds its bands, so an indirect gap can appear direct.", "The gap's numerical error is about ±0.16 eV, mostly from the basis."], "uncertainty_of_the_calculation": {"band gap": "0.16 eV"}}}, "run_times": {"this_calculation": ["Our DFT code, r²SCAN single point with band energies (8 atoms, 864 k-points, bands at 7 k-points, spin-polarised): 62 s on 4 vCPUs (Intel Xeon)."]}}